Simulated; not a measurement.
{"step": "CHNH* → HCN* + H*", "face": "CoSi(100)", "about": "Part of a network of reactions for the thermal atomic layer deposition of CoSi on itself. The slab was cut from the crystal at rev-vdW-DF2's lattice (a = 4.419 Å), and is 7.5 Å thick, with its lowest 50% of atoms held and Co and Si outermost. In rev-vdW-DF2 it had the lowest surface energy, by only 1 to 3%, of 29 endings of 6 low-index faces that aren't polar, each in its smallest cell, at chemical potentials midway between those of the film's equilibria with its two neighbouring solids. In rev-vdW-DF2's tests of this slab with Cl, CO and an adatom, a finer k-mesh than the energies' moved an energy of adsorption by up to 0.008 eV (0.5%), a wider cell (where the site was the same) by 0.005 eV (0.3%), and more held layers by 0.01 eV (0.7%), where the percentages are of those energies' mean size. The clean slab has no moment in rev-vdW-DF2, but r²SCAN+rVV10 has a magnetic state that is 20 meV an atom lower, which isn't used.", "method": "Plane-wave PAW DFT in our DFT code. rev-vdW-DF2 made the structures and vibrations, from starts that learned potentials proposed, and r²SCAN+rVV10, optB88-vdW and RPBE are single points on those structures. optB88-vdW is close kin to rev-vdW-DF2, so their agreement shows little, and RPBE has no dispersion, so it binds large fragments too weakly. A star marks what is adsorbed. Each fragment is alone in its cell on a clean face, where a film that grows is crowded and rough. Energies are electronic, with no zero-point energy unless they say so. The slab is Co48Si48, with its lowest 48 atoms held, in a cell of 1.17 nm² by 22.5 Å, with a dipole correction. Its k-mesh is 2×2 shifted for structures and 3×3 for energies, which are extrapolated from a Gaussian smearing of 0.2 eV. Each energy had a search for lower electronic states. rev-vdW-DF2's also tested for a magnet, and the other methods have spin only where it found one. Wavenumbers are with the slab held still, so by the reduced mass the stretch of a bond to one of its atoms is too low, by up to about half where that atom is much the lighter. Reactants and products are each at their lowest found, and apart, from runs that aren't among those timed here. Atoms count as bonded within 1.22 times the sum of their covalent radii plus 0.1 Å, and hollows of different stacking aren't told apart.", "search": "The learned potential PET-MAD began 18 scans and 40 guesses with the bonds half made, and refined the lowest, which it also tried at 24 other places. Another learned potential climbed from 32 copies of the lowest tops. DFT tried 3 of the lowest paths, and a lower one may exist. Moves between sites and conformers are taken to be faster than the step. One calculator jumped between all these structures, which is the likely cause of any warning on its trajectory's energy.", "known_errors": ["Against 15 barriers of small molecules on Ru, Rh, Ir and NiAl, derived from measurements (three are those of functionals that match molecular beams, one of them RPBE), the mean absolute error was 0.41 eV (46% of the mean size) in rev-vdW-DF2, 0.50 (55%) in r²SCAN+rVV10, 0.35 (39%) in optB88-vdW and 0.16 (18%) in RPBE. On average rev-vdW-DF2 put the 7 from the gas 0.56 eV (77%) too low, the 5 splittings on the surface 0.29 eV (31%) too low and the 3 recombinations 0.28 eV (22%) too high. In rev-vdW-DF2, 29 differences between them of over 0.2 eV (0.87 on average) were 58% off, and 86% had the right sign. So rev-vdW-DF2 missed our pass mark (0.2 eV and 25%, with differences under 50% off and 85% right in sign). RPBE met it. Trends between faces are barely tested. No measured case had a halogen, a precursor or a large ligand, or was on Mo or a silicide.", "A random 162 steps were searched again on PET-MAD alone, about three times as hard and from another seed. In rev-vdW-DF2 its top was over 0.1 eV lower (about 14% of a typical barrier) in 24, and that much higher in 11. Only 10 of the lower ones were converged saddles that lead to the products, and those were at most 0.5 eV lower.", "As a test of the program alone, VASP made r²SCAN+rVV10 single points on the same structures for 1099 steps of smaller fragments without spin. Its barriers differed from our DFT code's by a mean 0.004 eV (0.6% of their mean size), and by at most 0.03."], "outcome": "The top is a saddle that was converged on DFT's forces, with a negative curvature along its mode. DFT relaxations from its two sides gave the structures before and after it. Those could stop at 0.05 eV/Å, so either may be a shelf and no true minimum.", "top_above_the_reactants_eV": {"rev-vdW-DF2": 1.56, "r²SCAN+rVV10": 1.62, "optB88-vdW": 1.58, "RPBE": 1.7, "range": "0.14 eV, 9% of their mean size (0.06 eV without RPBE)"}, "reaction_energy_eV": {"rev-vdW-DF2": 0.55, "r²SCAN+rVV10": 0.51, "optB88-vdW": 0.56, "RPBE": 0.59, "range": "0.08 eV, 14% of their mean size (0.05 eV without RPBE)", "signs": "agree"}, "rates": {"about": "By transition-state theory, at kT/h over the highest in free energy of the top and the two sides, with no tunnelling, diffusion or count of equivalent paths. Where two fragments meet, a constant is per site, and is to be multiplied by both coverages. The adsorbate's atoms vibrate harmonically on a rigid slab, with imaginary modes and those under 50 cm⁻¹ raised to that, which understates the entropy of what is loosely bound.", "°C": [200, 300, 400], "forward": {"rev-vdW-DF2_zero_point_change_to_the_top_eV": -0.17, "rev-vdW-DF2_prefactor_over_the_top_at_300_°C_per_s": "3.9e+12", "log10_rate_constant_per_s": {"rev-vdW-DF2": [-2.3, 0.4, 2.2], "r²SCAN+rVV10": [-2.9, -0.2, 1.8], "optB88-vdW": [-2.5, 0.2, 2.1], "RPBE": [-3.7, -0.9, 1.2], "range": [1.4, 1.3, 1.0], "range_without_RPBE": [0.6, 0.6, 0.4]}}, "backward": {"rev-vdW-DF2_zero_point_change_to_the_top_eV": -0.01, "rev-vdW-DF2_prefactor_over_the_top_at_300_°C_per_s": "2.1e+12", "log10_rate_constant_per_s": {"rev-vdW-DF2": [1.6, 3.5, 4.8], "r²SCAN+rVV10": [0.6, 2.6, 4.1], "optB88-vdW": [1.6, 3.4, 4.8], "RPBE": [0.6, 2.7, 4.1], "range": [1.0, 0.9, 0.7], "range_without_RPBE": [1.0, 0.9, 0.7]}}}, "in_rev-vdW-DF2": {"apart": {"CHNH*": "C to 1 Co; N to 1 Si", "HCN*": "C to 1 Co; N to 1 Co and 1 Si", "H*": "H to 1 Co and 1 Si"}, "along_the_path": {"before": {"eV_against_the_top_on_the_structures_mesh": -1.32, "parting_N3–H4_Å": 1.03, "bonded": "C to 1 Co and 1 Si; N to 1 Co and 1 Si"}, "top": {"eV_against_the_top_on_the_structures_mesh": 0.0, "parting_N3–H4_Å": 1.55, "bonded": "C to 1 Co and 1 Si; N to 1 Co and 1 Si; H to 1 Co and 1 Si"}, "after": {"eV_against_the_top_on_the_structures_mesh": -0.61, "parting_N3–H4_Å": 2.67, "bonded": "C to 1 Co and 1 Si; N to 1 Co and 1 Si; H to 1 Co"}}, "at_the_top": {"bonds_to_the_slab_Å": {"C1–Si(s)": [1.87], "C1–Co(s)": [2.12], "N3–Si(s)": [1.87], "N3–Co(s)": [2.03], "H4–Co(s)": [1.62], "H4–Si(s)": [1.83]}, "own_bonds_Å": {"C1–H2": 1.1, "C1–N3": 1.34}, "bader_charge_e": -1.61, "bader_charges_e": {"C1": -0.28, "H2": 0.06, "N3": -1.3, "H4": -0.1}, "work_function_eV": {"clean": 4.79, "with_it": 4.74}, "d_band_centre_of_the_bonded_atoms_when_clean_eV": -1.05, "largest_move_of_a_slab_atom_Å": 0.32, "wavenumbers_cm-1": "919i 272 349 406 472 608 756 823 1185 1254 1404 2988", "structure_Å": "C1 0.00 0.00 1.51; H2 0.52 0.27 2.44; N3 -1.31 0.27 1.39; H4 -1.50 1.81 1.28; Si(s) 0.78 -0.88 0.06; Co(s) -0.37 1.58 0.14; Si(s) -1.94 -0.18 -0.32; Si(s) -2.57 2.51 -0.03"}}, "run_times": ["a search for a fragment's poses with the learned potential PET-MAD (100 atoms): 266 s on 16 vCPUs (AMD EPYC).", "a search for a step's saddles with the learned potential PET-MAD (100 atoms): 809 s on 16 vCPUs (Intel Xeon).", "rev-vdW-DF2 search for a saddle and its ends in our DFT code, with the learned potential PET-MAD choosing the steps, 2 runs (100 atoms): 733 to 743 s each on 16 vCPUs (AMD EPYC).", "rev-vdW-DF2 relaxation of a slab in our DFT code (96 atoms): 26 s on 16 vCPUs (AMD EPYC).", "rev-vdW-DF2 single point on a slab in our DFT code, with a search for lower electronic states, 3 runs (96 to 100 atoms): 20 to 577 s each on 16 vCPUs (AMD EPYC).", "r²SCAN+rVV10 single point on a slab in our DFT code, with a search for lower electronic states, 2 runs (96 to 100 atoms): 140 to 198 s each on 16 vCPUs (AMD EPYC).", "optB88-vdW single point on a slab in our DFT code, with a search for lower electronic states, 2 runs (96 to 100 atoms): 38 to 79 s each on 16 vCPUs (AMD EPYC).", "RPBE single point on a slab in our DFT code, with a search for lower electronic states, 2 runs (96 to 100 atoms): 33 to 59 s each on 16 vCPUs (AMD EPYC).", "searches for saddles and their ends with a learned potential, and not DFT (100 atoms): 16 s on one shared H100.", "rev-vdW-DF2 force constants of an adsorbate by finite differences in our DFT code (100 atoms): 498 s on 16 vCPUs (AMD EPYC)."]}